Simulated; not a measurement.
{"formula": "Nb5Mo4Au", "space_group": "P4/mmm", "property": "optical response and colour of a metal", "method": {"name": "r²SCAN", "program": "dft", "known_error": "In our tests on 21 metals, its reflectance near 633 nm missed the measured one by 4 percentage points in the median, but by 19 to 28 in copper, TiN and AuAl₂, and in an earlier test by 38 in VN."}, "notes": ["The spectrum is that of independent particles, without local fields or spin–orbit coupling. The free electrons' damping isn't calculated, but taken as 0.1 eV. The transitions between bands are smeared by 0.1 eV, and their lifetimes, which would smooth peaks and dips, are left out.", "A reflectance is a flat surface's at normal incidence, and the colour is that of its mirror reflection in daylight. They and ε are means over polarisations. The film is free-standing and has that mean ε, and the sunlight is AM1.5G. The sphere is far smaller than the wavelength, and a value for a range is a mean over photon energy. The dip is the lowest clear local minimum from 390 to 750 nm, and its place is only rough.", "The lowest plasmon is taken as the first energy at which ε₁ rises through zero with an ε₂ under 2, or under 5 if that zero is sharp. The strongest peak of energy loss can lie far higher. Over 8 eV ε₁ often grazes zero, so the plasmon can be many eV wide, and another zero could have counted. Its energy hasn't been tested against measurement."], "structure": {"cell": {"a": 3.25, "c": 16.053}, "sites": [["Nb", "1a", 0, 0, 0], ["Nb", "2g", 0, 0, 0.1987], ["Nb", "2g", 0, 0, 0.3918], ["Mo", "2h", 0.5, 0.5, 0.0994], ["Mo", "2h", 0.5, 0.5, 0.3002], ["Au", "1d", 0.5, 0.5, 0.5]], "relaxed_in": "r²SCAN", "starting_structure": "a calculated one from the Alexandria database"}, "values": {"unscreened_plasma_energy_of_free_electrons_eV": 4.78, "least_unscreened_plasma_energy_over_polarisations_eV": 4.44, "polarisation_of_plasmon_and_onset": "across c", "lowest_plasmon_eV": 11.29, "interband_onset_eV": null, "reflectance_percent": {"450 nm": 56, "550 nm": 58, "633 nm": 65, "650 nm": 66}, "permittivity_at_633_nm": {"ε1": -8.5, "ε2": 28}, "dip_in_reflectance": {"wavelength_nm": 390, "reflectance_percent": 53}, "interband_ε2": {"0.5 eV": 109, "0.75 eV": 73, "1 eV": 50, "1.25 eV": 49, "1.5 eV": 40, "2 eV": 26, "3 eV": 20, "5 eV": 17}, "plasmonic_quality_−ε1/ε2_at_633_nm": 0.31, "colour_CIELAB": {"L*": 81, "a*": 3, "b*": 4, "C*": 5}, "sunlight_absorbed_by_an_opaque_piece_percent": 34, "daylight_through_a_10_nm_film_percent": 18, "width_of_hyperbolic_range_eV": 0.0, "absorption_of_a_small_sphere_in_water_um2_per_um3": {"400 to 700 nm": 11, "700 to 1350 nm": 3.2}, "mean_interband_ε2_from_800_to_2500_nm": 60}, "ground_state": {"method": "r²SCAN", "program": "dft", "energy_above_hull_meV_per_atom": 50, "magnetic_order": "none"}, "notes_on_the_results": {"notes": ["The free electrons' plasma energy is 4.78 eV (4.9 across c and 4.4 along c). The plasmon is given for light polarised across c, where the crystal conducts best. That polarisation's ε₁ first rises through zero at 2.56 eV, but with an ε₂ of 21 that is too damped to count as a plasmon. The lowest zero that is sharp, or has little loss, is the plasmon at 11.29 eV.", "For light polarised across c, the ε₂ of the transitions between bands is already over 1 at 0.3 eV, the lowest energy that is looked at, so no onset is given. A clear window, in which it stays under 1 just above the plasmon, is looked for only where the plasmon lies under 5 eV.", "At 633 nm, depending on the polarisation, it reflects 66% across c and 63% along c, a contrast of 2 points by the unrounded values.", "The absorption of a small sphere of it in water has no strong, clear peak between 0.5 and 5 eV, but rises to 29 μm² per μm³ by 5 eV. The sphere's plasmon needs ε₁ near −3.5 and a small ε₂.", "From 3.75 eV to 3.94 eV, ε₁ is negative for one polarisation and positive for another, and that is the widest of several such stretches. But to count as hyperbolic it has to be larger in size than ε₂ in both, and no such range is 0.05 eV wide. Within that stretch it comes nearest at 3.88 eV, where ε is −1.0 + 21i across c and 0.23 + 19i along c."]}, "run_times": {"this_property": ["r²SCAN single point with independent-particle optics (10 atoms, 507 k-points, 168 bands, k·p interpolation between the k-points): 1.9 min on 4 vCPUs (AMD EPYC)."]}}